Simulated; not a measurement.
{"what": "The passage of one Br atom through graphene with a divacancy rebuilt as three pentagons and three heptagons.", "series": ["Non-metal atoms through graphene with a divacancy rebuilt as three pentagons and three heptagons (the atom changes)", "Br atoms through openings in graphene (the opening changes)"], "method": "Plane-wave PAW DFT in VASP 6.6.1, with Gaussian smearing of 0.05 eV, and a correction of the energy for the cell's dipole. Structures, and every value that names no other method, are from r²SCAN+rVV10 on a shifted 2×2 k-mesh, at its own lattice constant. Structures, paths and vibrations are on quicker settings (450 eV, coarser grids and softer datasets), and the values under energies are single points at 500 eV. At each minimum and top the next lower total moment was tried too. So was the next higher, if the free guest and the empty sheet have that much, if moments were opposed, or if the gap for turning a spin was under 1.2 eV. Where a low-lying state had two or more unpaired electrons on separate atoms, one start with those opposed was tried as well. The values of HSE06+D3(BJ), rev-vdW-DF2, RPBE+D3(0) are single points at those structures, from r²SCAN+rVV10's lowest spin state and any of another total within 0.4 eV, and not their own minima or saddles. D3 is added by the library dftd3, with no three-body term. Each value under energies includes the change that r²SCAN+rVV10 gave on a shifted 4×4 k-mesh. The periodic cell is neutral, with one guest, and the sheet free-standing, with no substrate or field. Spin is collinear, with no spin–orbit coupling. Energies are static, with no zero-point or thermal terms, except where they say so.", "search": "The learned potential PET-MAD-S 1.6 proposed the structures: it dropped the atom on up to ten spots of each face (or of one, where they're alike) and put it at 16 random places in the sheet, all within 2.3 Å of the defect's middle, and relaxed 10 ways through, of which 1 had its minima relaxed in DFT. The minima and tops given here were then relaxed in r²SCAN+rVV10, with every atom free and the cell fixed, by our own optimiser. A hop's images were roughly relaxed across it, each with a spring to its proposed place, and its saddle was then converged with no spring. A saddle's order was tested only in the guest's own vibrations. The atom was also dropped into the widest channel in r²SCAN+rVV10 itself, and straight over the potential's best landing if that lay within the sheet and no other drop had reached it. The path is the lowest over all those hops, which may be joined through copies by symmetry. Hops that looked far lower than the highest weren't climbed. No path was tried on which the atom stays behind in place of one of the sheet's, or carries one away, so a lower route may exist.", "lab_check": "This kind missed its only measured barrier: r²SCAN+rVV10 gives 4.2 eV for H through flat graphene, four times the 1.0 eV that one lab infers for it (Sun et al., arXiv:1912.09220), perhaps of another process. H's binding to graphene is within 3% of a value inferred from its lifetime on graphite, and Si's bond in graphene's vacancy within 4% of its imaged length. Six of seven observed sites or moments are right. The exception is H on h-BN, which is seen on B in a thin film, and here rests unbonded. Nothing is checked for the chalcogenides, or for a barrier at a defect.", "known_errors": "The search can miss a lower path or minimum. Two random cases that were searched again, harder and from another seed, gave the same within 1 meV, which is too few to say how often. The cell's size is still untested for atoms. The other functionals are at the main one's lattice constant, so part of their spread is strain. In graphene and h-BN, RPBE gains about 0.8 eV for each Å by which the sheet's bonds lengthen in all, which can be most of a low barrier, and rev-vdW-DF2 a third of that. ", "definitions": "A minimum counts if the guest has pulled none of the sheet's atoms from its place and lies within 3.1 Å of the defect's axis, or else only where no other was found. A landing is the lowest such one that an atom dropped from that side relaxed into, which can lie within the sheet, or any lower one on the paths at over 0.5 Å from the middle on that side, if the way from there has the same top. A barrier is the path's top over that landing, so it leaves out the energy to get away again afterwards. The binding energy is the free atom's and the empty sheet's, less that of the deepest minimum that counts, which needn't lie on the path. A height is over the sheet's middle plane, as that lies about the atom. ", "empty_sheet": {"cell": "C70", "lattice_constant_A": 2.456, "faces_are_alike": true, "widest_straight_channel_radius_to_the_nuclei_A": 1.59, "buckling_A": 0.0, "cell_moment_muB": 0, "about": "It was relaxed from the lowest form that an earlier search, in our DFT code, had found from starts near the plain cut. One whose atoms have hopped to other sites could be lower."}, "free_atom_moment_muB": {"r²SCAN+rVV10": 1.0, "HSE06+D3(BJ)": 1.0, "rev-vdW-DF2": 1.0, "RPBE+D3(0)": 1.0}, "outcome": "In r²SCAN+rVV10 the top lies 7.4 eV over the free atom, so a landed atom leaves the sheet more easily than it passes, unless leaving has as high a barrier, which wasn't calculated.", "energies": {"barrier_from_above_eV": {"r²SCAN+rVV10": 8.67, "HSE06+D3(BJ)": 8.79, "rev-vdW-DF2": 8.53, "RPBE+D3(0)": 8.7}, "binding_energy_eV": {"r²SCAN+rVV10": 1.31, "HSE06+D3(BJ)": 1.36, "rev-vdW-DF2": 1.37, "RPBE+D3(0)": 1.15}, "top_over_the_free_atom_eV": {"r²SCAN+rVV10": 7.37, "HSE06+D3(BJ)": 7.43, "rev-vdW-DF2": 7.16, "RPBE+D3(0)": 7.55}, "deepest_minimum_over_half_a_molecule_of_Br₂_eV": {"r²SCAN+rVV10": -0.15, "HSE06+D3(BJ)": -0.2, "rev-vdW-DF2": -0.13, "RPBE+D3(0)": -0.04}, "top_over_half_a_molecule_of_Br₂_eV": {"r²SCAN+rVV10": 8.52, "HSE06+D3(BJ)": 8.58, "rev-vdW-DF2": 8.39, "RPBE+D3(0)": 8.67}, "deepest_minimum_over_an_adatom_on_the_perfect_sheet_eV": {"r²SCAN+rVV10": -0.57, "HSE06+D3(BJ)": -0.77, "rev-vdW-DF2": -0.51, "RPBE+D3(0)": -0.35}, "top_over_an_adatom_on_the_perfect_sheet_eV": {"r²SCAN+rVV10": 8.11, "HSE06+D3(BJ)": 8.01, "rev-vdW-DF2": 8.02, "RPBE+D3(0)": 8.35}}, "agreement": {"barrier_from_above": "The 4 functionals span 0.26 eV (3% of r²SCAN+rVV10's value), and agree on the sign.", "binding_energy": "The 4 functionals span 0.22 eV (17% of r²SCAN+rVV10's value), and agree on the sign.", "top_over_the_free_atom": "The 4 functionals span 0.39 eV (5% of r²SCAN+rVV10's value), and agree on the sign."}, "the_guest's_vibrations_per_cm": {"about": "Harmonic, and negative where imaginary. The sheet is held still, so the top's lowest, which is taken as the one along the path, can be real. Those under about 100, or 200 for H, are within the noise.", "at_the_landing_from_above": [70, 89, 157], "at_the_top": [-119, 333, 411]}, "what_zero_point_energy_would_add_to_the_barrier_eV": 0.03, "rates": {"about": "Passages a second of an atom at the upper landing, by harmonic transition-state theory with no tunnelling: the prefactor times exp(−barrier/kT). The prefactor has only the guest's own vibrations and zero-point energy, with the sheet held still and soft or imaginary modes taken as at least 50 cm⁻¹, so it's rough, by a factor of ten or more. It leaves out getting away on the far side, and the atom's leaving, pairing or etching the sheet by easier ways.", "at_25_C": {"log10_of_the_prefactor_per_s": 11.2, "log10_of_the_rate_per_s": {"r²SCAN+rVV10": -135.3, "HSE06+D3(BJ)": -137.4, "rev-vdW-DF2": -133.0, "RPBE+D3(0)": -135.8}, "spread_in_decades": 4.4}, "at_400_C": {"log10_of_the_prefactor_per_s": 11.3, "log10_of_the_rate_per_s": {"r²SCAN+rVV10": -53.6, "HSE06+D3(BJ)": -54.5, "rev-vdW-DF2": -52.6, "RPBE+D3(0)": -53.8}, "spread_in_decades": 1.9}}, "landing_from_above": {"height_A": 2.29, "nearest_neighbours_A": {"C": [2.12]}, "moment_in_the_guest's_paw_sphere_muB": 0.0, "guest_bader_charge_e": -0.18, "largest_move_of_a_sheet_atom_A": 0.3, "cell_moment_muB": 0}, "top_of_the_path": {"height_A": 0.08, "nearest_neighbours_A": {"C": [1.91, 1.91, 1.96, 1.96]}, "moment_in_the_guest's_paw_sphere_muB": 0.02, "guest_bader_charge_e": 0.56, "largest_move_of_a_sheet_atom_A": 1.09, "sheet_bonds_opened": ["C–C from 1.52 to 2.85 Å", "C–C from 1.52 to 2.85 Å"], "cell_moment_muB": {"r²SCAN+rVV10": 1.0, "HSE06+D3(BJ)": 1.0, "rev-vdW-DF2": 0.0, "RPBE+D3(0)": 0.17}}, "path": {"about": "From above to below, in r²SCAN+rVV10 on the quicker settings and the coarser mesh. Energies count from the landing from above, and the images' include the smearing's entropy. Images are only roughly relaxed, on springs, and can lie a few per cent over a saddle. Of two humps in a hop that mirror each other only one was climbed.", "steps": [{"minimum_eV": 0.0, "height_A": 2.29, "nearest_neighbours_A": {"C": [2.12]}}, {"hop": "it gave no reliable top, but its images lie well under the highest hop's", "highest_image_eV": 7.76}, {"minimum_eV": 7.76, "height_A": 0.92, "nearest_neighbours_A": {"C": [1.98, 1.98, 2.03, 2.03]}}, {"hop": "climbed", "top_eV": 8.66, "images_height_A": [0.92, 0.52, 0.08, -0.58, -0.77, -0.88, -0.92], "images_eV": [7.76, 8.21, 8.66, 8.31, 8.08, 7.86, 7.76], "images_cell_moment_muB": [1.0, 1.0, 1.0, 1.0, 1.0, 0.0, 1.0]}, {"minimum_eV": 7.76, "height_A": -0.92, "nearest_neighbours_A": {"C": [1.98, 1.98, 2.03, 2.03]}}, {"hop": "it gave no reliable top, but its images lie well under the highest hop's", "highest_image_eV": 7.76}, {"minimum_eV": 0.0, "height_A": -2.29, "nearest_neighbours_A": {"C": [2.12]}}], "crosses_this_far_from_the_axis_A": 1.6}, "structures": {"about": "Cartesian positions in Å, from r²SCAN+rVV10, of the guest and then of 24 of the sheet's atoms about its way.", "cell": [[14.737, 0.0, 0.0], [-7.368, 12.762, 0.0], [0.0, 0.0, 14.0]], "empty": ["C -1.27 3.60 0.00", "C -0.17 2.70 0.00", "C 2.36 -2.65 0.00", "C 2.42 -1.20 0.00", "C 2.42 1.20 0.00", "C 3.75 0.70 0.00", "C 1.12 3.37 0.00", "C 2.36 2.65 0.00", "C 3.75 -0.70 0.00", "C -4.78 -1.42 0.00", "C -4.78 1.42 0.00", "C -3.48 0.72 0.00", "C -2.48 -2.90 0.00", "C -1.27 -3.60 0.00", "C -3.48 -0.72 0.00", "C -2.25 -1.50 0.00", "C -2.25 1.50 0.00", "C -2.48 2.90 0.00", "C -0.17 -2.70 0.00", "C 1.12 -3.37 0.00", "C 0.00 0.00 0.00", "C 1.49 0.00 0.00", "C -0.74 1.29 0.00", "C -0.74 -1.29 0.00"], "landing_from_above": ["Br -0.72 -1.24 2.42", "C -1.27 3.60 -0.01", "C -0.17 2.72 -0.03", "C 2.36 -2.65 0.04", "C 2.42 -1.20 0.03", "C 2.44 1.21 -0.03", "C 3.75 0.70 -0.01", "C 1.11 3.38 -0.04", "C 2.37 2.65 -0.04", "C 3.75 -0.69 0.01", "C -4.79 -1.42 0.01", "C -4.77 1.41 0.03", "C -3.48 0.72 0.04", "C -2.48 -2.90 -0.03", "C -1.27 -3.60 -0.03", "C -3.49 -0.72 0.04", "C -2.30 -1.51 0.05", "C -2.25 1.49 0.03", "C -2.48 2.90 0.01", "C -0.16 -2.75 0.05", "C 1.12 -3.38 0.04", "C 0.03 0.05 0.03", "C 1.49 0.01 -0.01", "C -0.74 1.30 -0.01", "C -0.74 -1.29 0.31"], "top_of_the_path": ["Br -1.55 0.00 0.36", "C -1.28 3.39 0.15", "C -0.05 2.62 -0.09", "C 2.46 -2.67 -0.53", "C 2.67 -1.23 -0.82", "C 2.67 1.23 -0.82", "C 3.96 0.72 -0.88", "C 1.21 3.36 -0.27", "C 2.46 2.67 -0.53", "C 3.96 -0.72 -0.88", "C -5.12 -1.47 0.79", "C -5.12 1.47 0.79", "C -3.95 0.73 0.98", "C -2.55 -2.77 0.47", "C -1.28 -3.39 0.14", "C -3.95 -0.73 0.98", "C -2.77 -1.40 0.80", "C -2.77 1.40 0.80", "C -2.55 2.77 0.47", "C -0.05 -2.62 -0.09", "C 1.21 -3.36 -0.28", "C 0.62 0.00 -0.38", "C 1.90 0.00 -0.81", "C -0.08 1.20 -0.12", "C -0.08 -1.20 -0.12"]}, "run_times": ["r²SCAN+rVV10 relaxations of the perfect sheet's unit in VASP, at eight lattice constants (2 atoms): 292 s on 8 vCPUs (AMD EPYC).", "r²SCAN+rVV10 relaxation in VASP, with any trials of other spin states, 7 runs (70 to 71 atoms): 1,728 to 13,392 s each on 16 vCPUs (AMD EPYC, Intel Xeon).", "a search for resting places and paths, by the learned potential PET-MAD-S 1.6 (71 atoms): 1,171 s on 8 vCPUs (AMD EPYC).", "r²SCAN+rVV10 relaxation of one image across its path, in VASP, 10 runs (71 atoms): 881 to 9,817 s each on 16 vCPUs (AMD EPYC, Intel Xeon).", "r²SCAN+rVV10 search for a saddle in VASP, which didn't settle (71 atoms): 14,393 s on 16 vCPUs (AMD EPYC).", "r²SCAN+rVV10 search for a saddle in VASP, with the guest's vibrations and any trials of other spin states there (71 atoms): 4,032 s on 16 vCPUs (AMD EPYC).", "single points in VASP, with any trials of other spin states, by r²SCAN+rVV10, rev-vdW-DF2, RPBE+D3(0), 3 runs (70 to 71 atoms): 4,938 to 9,734 s each on 16 vCPUs (AMD EPYC, Intel Xeon).", "single points in VASP, with any trials of other spin states, by r²SCAN+rVV10, HSE06+D3(BJ), 3 runs (70 to 71 atoms): 3,944 to 5,901 s each on 32 vCPUs (AMD EPYC).", "single points in VASP, with no result as it stopped with an error, 2 runs: 5,378 to 5,498 s each on 16 vCPUs (AMD EPYC).", "single points in VASP, with no result as it stopped with an error, 2 runs: 2,111 to 2,732 s each on 32 vCPUs (AMD EPYC, Intel Xeon).", "the guest's vibrations by finite differences, in r²SCAN+rVV10, in VASP (71 atoms): 1,226 s on 16 vCPUs (AMD EPYC).", "single points in VASP, with any trials of other spin states, by r²SCAN+rVV10, rev-vdW-DF2, RPBE+D3(0), 2 runs (1 to 2 atoms): 169 to 364 s each on 8 vCPUs (AMD EPYC).", "single points in VASP, with any trials of other spin states, by r²SCAN+rVV10, HSE06+D3(BJ), 2 runs (1 to 2 atoms): 125 to 276 s each on 8 vCPUs (AMD EPYC).", "single points in VASP, with any trials of other spin states, by r²SCAN+rVV10 (1 atoms): 458 s on 8 vCPUs (AMD EPYC).", "r²SCAN+rVV10 relaxation in VASP, with any trials of other spin states (2 atoms): 178 s on 8 vCPUs (AMD EPYC)."]}